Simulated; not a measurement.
{"formula": "Ba3MoN3", "space_group": "P6_3/m", "property": "surface energy and work function", "of": {"face": "(1 0 -1 1)", "termination": "Ba, with Ba at 0.63 Å and N at 0.76 Å beneath it as cut"}, "method": {"name": "r²SCAN+rVV10 on a slab", "program": "dft", "known_error": "In our r²SCAN tests, work functions were 0.2 eV too low on average and up to 0.7 (37 faces of 16 crystals), and five elements' mean surface energies within 21% of measurement; compounds' are untested."}, "notes": ["The surface stress is rough: in our test on one face of a metal, it went from 0.8 to 1.9 N/m with the mesh and the thickness.", "The cut parts a slightly buckled plane of atoms, and a face that ends in the whole plane can have very different values.", "The cut breaks 13.1 Ba–N (2.84 to 3.09 Å) bonds per nm², for the two new faces together.", "The slab is bare and stoichiometric. A learned potential (PET-OMat) chose its cut and starting positions, from which r²SCAN+rVV10 relaxed it. A reconstruction may have been missed, and no other thickness was tried."], "caution": "The crystal's structure or ground state is in some doubt; see the notes after the results.", "values": {"surface_energy_J_per_m2": 0.78, "work_function_eV": 2.25, "tensile_surface_stress_averaged_over_directions_N_per_m": -0.1, "outer_atoms_move_out_from_slab_middle_A": {"Ba": -0.17}}, "structure": {"cell": {"a": 8.363, "c": 5.556}, "sites": [["Ba", "6h", 0.3564, 0.091, 0.25], ["Mo", "2c", "1/3", "2/3", 0.25], ["N", "6h", 0.1235, 0.6862, 0.25]], "relaxed_in": "r²SCAN+rVV10", "starting_structure": "a calculated one from the Materials Project", "slab": {"atoms": 42, "thickness_A": 13.2, "surface_cell": {"a": 8.36, "b": 10.04, "gamma": 65.4}}}, "ground_state": {"method": "r²SCAN+rVV10", "program": "dft", "energy_above_hull_meV_per_atom": 17, "magnetic_order": "none"}, "notes_on_the_results": {"notes": ["The remaining notes are on the crystal's structure and ground state.", "The ground state's bands, in r²SCAN+rVV10, touch or overlap only slightly, and that functional can close a real gap."]}, "run_times": {"this_property": ["The learned potential PET-OMat, first guess at the structure, which DFT may not use (14 atoms): 14 s on 4 vCPUs (AMD EPYC).", "The learned potential PET-OMat, screening and relaxations of candidate slabs, 3 runs (at most 128 atoms): from 88 s (1 face) to 12 min (14 faces) on 16 vCPUs (AMD EPYC), summing to 15 min.", "r²SCAN+rVV10 relaxation in a fixed cell, 3 runs (cell with vacuum): from 3.5 min (28 atoms, 25 k-points, 6 steps) to 10 min (42 atoms, 20 k-points, 7 steps) on 16 vCPUs (AMD EPYC), summing to 17 min.", "r²SCAN+rVV10 single point, 6 runs: from 8 s (14 atoms, 588 k-points) to 2.5 min (42 atoms, 42 k-points, cell with vacuum) on 16 vCPUs (AMD EPYC), summing to 5.0 min.", "r²SCAN+rVV10 single point with band energies (28 atoms, 49 k-points, bands at 8 k-points, cell with vacuum): 32 s on 16 vCPUs (AMD EPYC).", "Together these used 10 vCPU-hours.", "These runs were for 3 cuts of its faces together."]}}